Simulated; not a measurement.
{"formula": "BiCrO4F", "space_group": "C2/m", "property": "lattice thermal conductivity", "of": {"temperature_K": 600}, "method": {"name": "the phonons' Boltzmann equation by relaxation times, with three-phonon and isotope scattering, and wave-like tunnelling between branches, on forces from r²SCAN", "program": "The DFT code and phono3py 4.13, with our own scripts for the force constants", "known_error": "In our tests near 300 K, some in PBEsol, crystals that were too anharmonic for this method or had imaginary modes came out at 0.3 to 4 times the measured value."}, "notes": ["The crystal is taken as perfectly ordered, and any mixing of its elements on one kind of site, as in a solid solution, would usually lower the conductivity, and greatly if their masses differ widely.", "An element's sites are numbered in the order in which the structure lists them.", "Wavevectors q are in the reciprocal axes of the conventional cell.", "The vibrations are calculated without spin–orbit coupling, which can shift them with such heavy atoms."], "caution": "Some of these results are doubtful; see the notes after them.", "values": {"conductivity_W_per_m_K": null}, "structure": {"cell": {"a": 9.503, "b": 7.255, "c": 6.776, "beta": 106.58}, "sites": [["Bi", "4i", 0.2037, 0, 0.1262], ["Cr", "4i", 0.3495, 0, 0.7166], ["O", "4i", 0.2476, 0, 0.4778], ["O", "4i", 0.4801, 0, 0.2741], ["O", "8j", 0.1885, 0.3193, 0.1558], ["F", "4i", 0.0143, 0, 0.8213]], "relaxed_in": "r²SCAN", "starting_structure": "a calculated one from the Alexandria database"}, "ground_state": {"method": "r²SCAN", "program": "dft", "energy_above_hull_meV_per_atom": 0, "magnetic_order": "none"}, "notes_on_the_results": {"notes": ["The conductivity isn't settled, since the fitted force constants give imaginary phonons, among them one of 13i cm⁻¹ at q = (0, 1/2, 0) (in the Brillouin zone of C2/m), with 43% of its kinetic energy on Bi, 26% on O (12% on O3), 19% on Cr and 12% on F, so the crystal may be unstable at 0 K in this method, though the error from the fit or the k-points can be as large in a soft mode.", "With the imaginary modes simply left out, phono3py gives 0.84 W/(m K) at 600 K, as a mean over directions, with principal values from 0.74 to 0.88. That is by relaxation times and tunnelling, and without four-phonon scattering. It may be far off, and counts as no value. In our test in DFT, five real crystals with modes of up to 110i cm⁻¹ came out at 0.3 to 1.9 times their measured conductivities.", "A separate calculation of its harmonic spectrum, by frozen waves, found no imaginary mode at its own wavevectors.", "The remaining notes are on the crystal's structure and ground state.", "Without spin–orbit coupling, a wide gap in r²SCAN of an oxide of Bi is typically within about 10% of the measured edge of absorption."]}, "run_times": {"this_property": ["Drawing of randomly displaced supercells: 2 s on 4 vCPUs (AMD EPYC).", "r²SCAN single point, 56 runs: from 8 s (70 atoms, 4 k-points) to 24 s (70 atoms, 9 k-points) on 16 vCPUs, summing to 13 min.", "r²SCAN single point, 48 runs: from 17 s (56 atoms, 2 k-points) to 34 s (42 atoms, 2×2×2 k-mesh) on 4 vCPUs, summing to 20 min.", "r²SCAN DFPT permittivity and Born charges with their ground state (14 atoms, 75 k-points, further k-points of its own for the field's response): 18 s on 16 vCPUs (AMD EPYC).", "phono3py, harmonic phonons, after a fit of force constants to given forces (14 atoms, 630 q-points): 86 s on 16 vCPUs (AMD EPYC).", "phono3py, phonon Boltzmann transport by relaxation times with three-phonon scattering, after a fit of force constants to given forces (14 atoms, 630 q-points): 3.5 min on 16 vCPUs (Intel Xeon).", "Together these used 6.4 vCPU-hours."]}}